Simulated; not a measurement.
{"material": "TaC on AlGaN₂(10-10)", "family": "contacts to nitride semiconductors", "design": {"semiconductor": "AlGaN2", "face": "(10-10)", "contact": "TaC"}, "name": "TaC on AlGaN₂(10-10)", "semiconductor": "AlGaN2", "semiconductor_face": "(10-10)", "contact": "TaC", "contact_structure": "rock salt", "contact_space_group": "Fm-3m", "spin": "none, so any magnetic order is left out", "terminating_element": null, "segregated_element": null, "method": "Periodic cells of alternating semiconductor and contact, each with two interfaces and its own orientation of the contact, which takes the strain. The learned potential PET-MAD chose each cell's endings and arrangement. Our DFT code then relaxed all but the semiconductor's middle in r²SCAN (PAW, 480 eV). A barrier joins r²SCAN's Fermi level to the bulk's HSE06 band edges through the electrostatic potential in that middle, with spin–orbit coupling in the valence edge. It is the named face's, and the interface energy is the mean of that face's and the opposite one's. The interface energy is against the bulk semiconductor and the strained contact, whose strain energy is the learned potential's, at the chemical potentials given, which are in the middle of any range that is left free, and against the pure element for any added atoms. That with no reservoir has each cell at the potentials that favour it least, of those that the two crystals allow with the difference between the two mixed elements held as given. A relaxation has settled once its forces are under 0.12 eV/Å and the next step promises under 0.03 eV, or once they are under 0.35 eV/Å and two steps have gained under 0.03 eV.", "check_against_measurements": {"summary": "This method failed its comparison with measurements on such contacts. Against published electron barriers of 13 contacts on GaN and AlN, it was 1.16 eV off (root mean square), though studies of n-type and p-type layers differ by more than that among themselves. Within one study, the difference between two contacts was 1.00 eV off, which is worse than the 0.42 eV of predicting none. AlGaN₂, BN, most compounds and interface energies are unchecked. That comparison came before the search was made to favour stoichiometric faces, and a rerun of most of its cases was still worse than predicting none. The calculated gaps of GaN and AlN are 3.15 and 5.61 eV, against a measured 3.43 (Liu et al., MRS Proceedings) and 6.02 (Physical Review B 82, 075208, 2010). So these values are this method's, and aren't known to be a real contact's.", "properties": {}}, "notes": ["this face is nonpolar, but the ordered crystal's two sides differ, so the barrier is one side's, and is rough, as the potential's slope in the semiconductor's middle is followed in a straight line to the face", "every interface is clean and at 0 K; the search lets the outer 3 to 4 Å of each crystal mix, which for a reactive metal can take up most or all of the contact, as that may be only 11 Å thick", "the search is short and can miss the lowest arrangement, and the barriers have no image lowering or band bending", "the k-mesh is shifted to leave out the zone's centre, so states at a band's very edge aren't sampled; a negative barrier means that the Fermi level lies in the band, and its size is rough", "VASP supplied the band edges' small steps from the k-mesh to the true extrema, and the spin–orbit shift", "the two mixed elements' chemical potentials differ as the energies of formation of AlN and GaN do, or as nearly as the contact allows", "in choosing the cells, any more or less N than a stoichiometric face has was priced at whichever end of the semiconductor's range of chemical potentials favours it least", "AlGaN₂ is an ordered crystal, which stands for the alloy with equal parts"], "electron_barrier_eV": 1.8, "hole_barrier_eV": 2.39, "hse06_band_gap_eV": 4.18, "interface_energy_J_per_m2": 1.53, "interface_energy_with_no_reservoir_J_per_m2": 2.11, "values_are": "means over the cells", "cells_without_a_result": 0, "barrier_standard_error_eV": 0.19, "barrier_standard_error_is": "from the 0.27 eV by which such a contact's cells usually scatter", "chemical_potentials_against_the_elements_eV": {"Al": -2.6, "Ga": -0.65, "N": -0.65, "Ta": -0.74, "C": -0.74}, "cells": [{"contact_face": "(311)", "contact_strains_percent": [-0.3, -2.6], "area_angstrom2": 64.1, "formula": "C36Al36Ga40N78Ta40", "electron_barrier_eV": 1.69, "hole_barrier_eV": 2.49, "interface_energy_J_per_m2": 1.42, "rough_electron_barrier_at_the_opposite_face_eV": 2.06, "k_mesh": [4, 4, 1], "largest_force_eV_per_angstrom": 0.113, "relaxation_settled": true, "thickest_mixed_layer_angstrom": 0.0, "contact_atoms": 76, "contact_atoms_over_3.6_angstrom_from_the_semiconductors": 50, "structure_from_the_learned_potential": {"lattice_angstrom": [[6.291, 0.0, 0.0], [0.0, 10.195, 0.0], [2.367, -3.79, 40.167]], "species": ["Ta", "Ta", "Ta", "Ta", "C", "C", "C", "C", "Ta", "Ta", "Ta", "Ta", "C", "C", "C", "C", "Ta", "Ta", "Ta", "Ta", "N", "N", "Ga", "Ga", "Ga", "Ga", "N", "N", "N", "N", "N", "N", "N", "N", "Al", "Al", "Al", "Al", "Ga", "Ga", "N", "N", "Ga", "Ga", "N", "N", "N", "Al", "Al", "N", "N", "N", "Al", "Al", "N", "N", "N", "N", "Ga", "Ga", "Ga", "Ga", "Al", "N", "Al", "N", "Al", "N", "Al", "N", "Ga", "N", "Ga", "N", "Ga", "N", "Ga", "N", "Al", "N", "Al", "N", "Al", "N", "Al", "N", "Ga", "N", "Ga", "N", "Ga", "N", "Ga", "N", "Al", "N", "Al", "N", "Al", "N", "Al", "N", "Ga", "N", "Ga", "N", "Ga", "N", "Ga", "N", "Al", "N", "Al", "N", "Al", "N", "Al", "N", "Ga", "N", "Ga", "N", "Ga", "N", "Ga", "N", "Al", "N", "Al", "N", "Al", "N", "Al", "N", "Ga", "N", "Ga", "N", "Ga", "N", "Ga", "N", "Al", "Al", "Al", "Al", "N", "N", "N", "N", "N", "N", "N", "N", "Ga", "Ga", "Ga", "Ga", "Al", "Al", "Al", "Al", "N", "N", "N", "N", "N", "N", "N", "N", "Ga", "Ga", "Ga", "Ga", "Ta", "Ta", "Ta", "Ta", "C", "C", "C", "C", "Ta", "Ta", "Ta", "Ta", "C", "C", "C", "C", "Ta", "Ta", "Ta", "Ta", "C", "C", "C", "C", "Ta", "Ta", "Ta", "Ta", "C", "C", "C", "C", "Ta", "Ta", "Ta", "Ta", "C", "C", "C", "C", "Ta", "Ta", "Ta", "Ta", "C", "C", "C", "C", "Ta", "Ta", "Ta", "Ta", "C", "C", "C", "C"], "cartesian_positions_angstrom": [[1.571, 0.155, -17.559], [4.716, 0.156, -17.559], [-0.001, 5.243, -17.519], [3.145, 5.243, -17.519], [-0.002, 9.005, -16.834], [3.143, 9.005, -16.834], [4.716, 3.961, -16.647], [1.571, 3.961, -16.647], [6.288, 2.508, -16.172], [1.57, 7.608, -16.19], [4.716, 7.608, -16.19], [3.144, 2.508, -16.172], [3.142, 6.257, -15.554], [-0.003, 6.257, -15.554], [1.57, 1.124, -15.502], [4.716, 1.124, -15.502], [3.143, 10.123, -14.646], [-0.002, 10.123, -14.646], [1.567, 5.056, -14.633], [4.713, 5.057, -14.633], [1.57, 8.516, -14.181], [4.716, 8.516, -14.181], [3.135, 2.683, -13.255], [-0.005, 2.683, -13.255], [0.0, 7.593, -13.185], [3.146, 7.593, -13.185], [0.003, 5.639, -13.146], [3.149, 5.639, -13.146], [3.142, 0.747, -12.967], [-0.002, 0.747, -12.967], [-0.001, 8.307, -11.395], [3.144, 8.307, -11.395], [3.143, 3.229, -11.395], [-0.002, 3.229, -11.395], [0.0, 5.109, -11.341], [3.146, 5.109, -11.341], [3.146, 10.212, -11.279], [0.0, 10.212, -11.279], [4.716, 2.531, -10.47], [1.57, 2.531, -10.47], [4.718, 5.688, -10.445], [1.573, 5.688, -10.445], [1.572, 7.647, -10.45], [4.718, 7.647, -10.45], [4.718, 0.575, -10.386], [1.572, 0.575, -10.386], [4.717, 3.209, -8.654], [4.718, 5.104, -8.626], [1.573, 5.104, -8.626], [1.572, 3.209, -8.654], [1.572, 8.306, -8.636], [4.717, 8.306, -8.636], [4.718, 10.203, -8.584], [1.573, 10.203, -8.584], [-0.0, 5.676, -7.721], [3.145, 5.676, -7.721], [-0.0, 0.584, -7.697], [3.145, 0.584, -7.697], [6.29, 2.548, -7.727], [3.145, 2.548, -7.727], [3.145, 7.638, -7.718], [-0.0, 7.638, -7.718], [3.146, 0.009, -5.887], [3.145, 8.308, -5.908], [3.146, 5.106, -5.898], [3.145, 3.211, -5.912], [0.001, 0.009, -5.887], [-0.0, 8.308, -5.908], [0.001, 5.106, -5.898], [-0.0, 3.211, -5.912], [1.573, 7.647, -4.994], [1.573, 5.681, -4.994], [1.573, 2.55, -4.994], [1.573, 0.584, -4.994], [4.718, 7.647, -4.994], [4.718, 5.681, -4.994], [4.718, 2.55, -4.994], [4.718, 0.584, -4.994], [4.718, 0.012, -3.178], [4.718, 8.314, -3.178], [4.718, 5.109, -3.178], [4.718, 3.217, -3.178], [1.573, 0.012, -3.178], [1.573, 8.314, -3.178], [1.573, 5.109, -3.178], [1.573, 3.217, -3.178], [3.145, 7.647, -2.27], [3.145, 5.681, -2.27], [3.145, 2.55, -2.27], [3.145, 0.584, -2.27], [0.0, 7.647, -2.27], [0.0, 5.681, -2.27], [0.0, 2.55, -2.27], [0.0, 0.584, -2.27], [0.0, 0.012, -0.454], [0.0, 8.314, -0.454], [0.0, 5.109, -0.454], [0.0, 3.217, -0.454], [3.145, 0.012, -0.454], [3.145, 8.314, -0.454], [3.145, 5.109, -0.454], [3.145, 3.217, -0.454], [4.718, 7.647, 0.454], [4.718, 5.681, 0.454], [4.718, 2.55, 0.454], [4.718, 0.584, 0.454], [1.573, 7.647, 0.454], [1.573, 5.681, 0.454], [1.573, 2.55, 0.454], [1.573, 0.584, 0.454], [1.573, 0.012, 2.27], [1.573, 8.314, 2.27], [1.573, 5.109, 2.27], [1.573, 3.217, 2.27], [4.718, 0.012, 2.27], [4.718, 8.314, 2.27], [4.718, 5.109, 2.27], [4.718, 3.217, 2.27], [0.0, 7.647, 3.178], [0.0, 5.681, 3.178], [0.0, 2.55, 3.178], [0.0, 0.584, 3.178], [3.145, 7.647, 3.178], [3.145, 5.681, 3.178], [3.145, 2.55, 3.178], [3.145, 0.584, 3.178], [3.145, 0.012, 4.994], [3.145, 8.314, 4.994], [3.145, 5.109, 4.994], [3.145, 3.217, 4.994], [0.0, 0.012, 4.994], [0.0, 8.314, 4.994], [0.0, 5.109, 4.994], [0.0, 3.217, 4.994], [1.576, 7.652, 5.902], [1.565, 5.688, 5.897], [1.57, 2.555, 5.902], [1.579, 0.59, 5.896], [4.721, 7.652, 5.902], [4.711, 5.688, 5.897], [4.715, 2.555, 5.902], [4.725, 0.59, 5.896], [4.761, 10.208, 7.689], [1.531, 5.111, 7.691], [4.676, 5.111, 7.691], [1.616, 10.209, 7.689], [4.749, 8.315, 7.742], [1.542, 3.218, 7.742], [4.688, 3.218, 7.742], [1.603, 8.315, 7.742], [3.195, 0.591, 8.592], [3.096, 5.688, 8.596], [0.05, 0.591, 8.592], [6.241, 5.688, 8.596], [6.26, 2.554, 8.648], [3.115, 2.554, 8.648], [0.032, 7.651, 8.648], [3.177, 7.651, 8.648], [3.297, 10.208, 10.361], [2.998, 5.111, 10.367], [0.151, 10.208, 10.361], [6.144, 5.111, 10.367], [6.181, 3.233, 10.495], [3.036, 3.233, 10.495], [0.113, 8.33, 10.495], [3.258, 8.33, 10.495], [1.408, 5.724, 11.245], [4.884, 0.627, 11.236], [1.738, 0.627, 11.236], [4.554, 5.724, 11.245], [1.453, 2.634, 11.484], [4.841, 7.734, 11.486], [4.599, 2.634, 11.484], [1.696, 7.734, 11.486], [0.964, 5.687, 13.24], [4.109, 5.687, 13.24], [5.342, 0.584, 13.231], [2.196, 0.584, 13.231], [2.479, 4.406, 13.809], [5.624, 4.406, 13.809], [3.825, 9.498, 13.799], [0.679, 9.498, 13.799], [2.308, 8.103, 14.476], [5.454, 8.103, 14.476], [3.995, 3.006, 14.475], [0.849, 3.006, 14.475], [2.376, 1.597, 15.161], [5.522, 1.597, 15.161], [0.781, 6.701, 15.18], [3.926, 6.701, 15.18], [5.537, 5.321, 15.904], [2.392, 5.321, 15.904], [3.911, 0.215, 15.893], [0.765, 0.215, 15.893], [3.95, 3.883, 16.504], [0.805, 3.883, 16.504], [2.352, 8.981, 16.511], [5.497, 8.981, 16.511], [5.515, 2.49, 17.171], [2.37, 2.49, 17.171], [3.933, 7.597, 17.191], [0.788, 7.597, 17.191], [2.363, 6.216, 17.934], [5.508, 6.216, 17.934], [0.793, 1.102, 17.909], [3.938, 1.102, 17.909], [3.941, 4.787, 18.573], [0.796, 4.787, 18.573], [2.362, 9.883, 18.576], [5.508, 9.883, 18.576], [0.791, 8.507, 19.289], [3.936, 8.507, 19.289], [5.511, 3.381, 19.233], [2.365, 3.381, 19.233], [2.365, 7.119, 19.984], [5.511, 7.119, 19.984], [0.792, 1.998, 19.953], [3.937, 1.998, 19.953], [5.51, 0.587, 20.601], [2.365, 0.587, 20.601], [3.937, 5.679, 20.585], [0.792, 5.679, 20.585], [0.793, 9.431, 21.366], [3.939, 9.432, 21.366], [5.51, 4.288, 21.273], [2.365, 4.288, 21.273], [3.938, 2.889, 21.968], [0.792, 2.889, 21.968], [2.366, 8.029, 22.034], [5.511, 8.029, 22.034]]}, "structure_relaxed_in_r2scan": {"lattice_angstrom": [[6.291, 0.0, 0.0], [0.0, 10.195, 0.0], [2.357, -3.778, 40.126]], "species": ["Ta", "Ta", "Ta", "Ta", "C", "C", "C", "C", "Ta", "Ta", "Ta", "Ta", "C", "C", "C", "C", "Ta", "Ta", "Ta", "Ta", "N", "N", "Ga", "Ga", "Ga", "Ga", "N", "N", "N", "N", "N", "N", "N", "N", "Al", "Al", "Al", "Al", "Ga", "Ga", "N", "N", "Ga", "Ga", "N", "N", "N", "Al", "Al", "N", "N", "N", "Al", "Al", "N", "N", "N", "N", "Ga", "Ga", "Ga", "Ga", "Al", "N", "Al", "N", "Al", "N", "Al", "N", "Ga", "N", "Ga", "N", "Ga", "N", "Ga", "N", "Al", "N", "Al", "N", "Al", "N", "Al", "N", "Ga", "N", "Ga", "N", "Ga", "N", "Ga", "N", "Al", "N", "Al", "N", "Al", "N", "Al", "N", "Ga", "N", "Ga", "N", "Ga", "N", "Ga", "N", "Al", "N", "Al", "N", "Al", "N", "Al", "N", "Ga", "N", "Ga", "N", "Ga", "N", "Ga", "N", "Al", "N", "Al", "N", "Al", "N", "Al", "N", "Ga", "N", "Ga", "N", "Ga", "N", "Ga", "N", "Al", "Al", "Al", "Al", "N", "N", "N", "N", "N", "N", "N", "N", "Ga", "Ga", "Ga", "Ga", "Al", "Al", "Al", "Al", "N", "N", "N", "N", "N", "N", "N", "N", "Ga", "Ga", "Ga", "Ga", "Ta", "Ta", "Ta", "Ta", "C", "C", "C", "C", "Ta", "Ta", "Ta", "Ta", "C", "C", "C", "C", "Ta", "Ta", "Ta", "Ta", "C", "C", "C", "C", "Ta", "Ta", "Ta", "Ta", "C", "C", "C", "C", "Ta", "Ta", "Ta", "Ta", "C", "C", "C", "C", "Ta", "Ta", "Ta", "Ta", "C", "C", "C", "C", "Ta", "Ta", "Ta", "Ta", "C", "C", "C", "C"], "cartesian_positions_angstrom": [[1.575, 0.119, -17.558], [4.72, 0.114, -17.558], [-0.0, 5.207, -17.515], [3.144, 5.207, -17.516], [0.001, 8.964, -16.832], [3.148, 8.964, -16.832], [4.72, 3.913, -16.709], [1.575, 3.903, -16.702], [6.281, 2.455, -16.227], [1.574, 7.57, -16.195], [4.719, 7.562, -16.204], [3.163, 2.456, -16.226], [3.138, 6.191, -15.583], [0.014, 6.19, -15.584], [1.574, 1.075, -15.529], [4.719, 1.07, -15.533], [3.148, 10.122, -14.652], [-0.003, 10.122, -14.652], [1.578, 4.968, -14.689], [4.722, 5.03, -14.659], [1.575, 8.46, -14.192], [4.72, 8.461, -14.193], [2.946, 2.707, -13.226], [0.185, 2.71, -13.229], [0.002, 7.587, -13.188], [3.147, 7.587, -13.188], [-0.023, 5.631, -13.165], [3.17, 5.631, -13.165], [3.133, 0.772, -12.986], [0.012, 0.772, -12.987], [0.001, 8.319, -11.395], [3.146, 8.319, -11.395], [3.146, 3.236, -11.351], [-0.002, 3.237, -11.351], [-0.004, 5.109, -11.349], [3.15, 5.109, -11.349], [3.145, 10.228, -11.299], [0.001, 10.229, -11.299], [4.718, 2.54, -10.48], [1.572, 2.548, -10.447], [4.718, 5.702, -10.438], [1.573, 5.701, -10.446], [1.573, 7.654, -10.458], [4.719, 7.655, -10.457], [4.718, 0.583, -10.392], [1.573, 0.588, -10.387], [4.718, 3.213, -8.643], [4.718, 5.107, -8.632], [1.573, 5.113, -8.633], [1.572, 3.219, -8.629], [1.573, 8.311, -8.636], [4.718, 8.313, -8.636], [4.718, 10.21, -8.598], [1.573, 10.208, -8.595], [-0.0, 5.684, -7.718], [3.146, 5.684, -7.718], [-0.0, 0.589, -7.697], [3.146, 0.589, -7.697], [6.288, 2.553, -7.725], [3.148, 2.553, -7.725], [3.146, 7.644, -7.724], [-0.0, 7.643, -7.724], [3.146, 0.01, -5.895], [3.145, 8.309, -5.905], [3.145, 5.106, -5.904], [3.146, 3.212, -5.903], [-0.0, 0.01, -5.895], [0.0, 8.309, -5.905], [0.0, 5.106, -5.904], [-0.0, 3.212, -5.903], [1.573, 7.647, -4.994], [1.573, 5.681, -4.994], [1.573, 2.55, -4.994], [1.573, 0.584, -4.994], [4.718, 7.647, -4.994], [4.718, 5.681, -4.994], [4.718, 2.55, -4.994], [4.718, 0.584, -4.994], [4.718, 0.012, -3.178], [4.718, 8.314, -3.178], [4.718, 5.109, -3.178], [4.718, 3.217, -3.178], [1.573, 0.012, -3.178], [1.573, 8.314, -3.178], [1.573, 5.109, -3.178], [1.573, 3.217, -3.178], [3.145, 7.647, -2.27], [3.145, 5.681, -2.27], [3.145, 2.55, -2.27], [3.145, 0.584, -2.27], [0.0, 7.647, -2.27], [0.0, 5.681, -2.27], [0.0, 2.55, -2.27], [0.0, 0.584, -2.27], [0.0, 0.012, -0.454], [0.0, 8.314, -0.454], [0.0, 5.109, -0.454], [0.0, 3.217, -0.454], [3.145, 0.012, -0.454], [3.145, 8.314, -0.454], [3.145, 5.109, -0.454], [3.145, 3.217, -0.454], [4.718, 7.647, 0.454], [4.718, 5.681, 0.454], [4.718, 2.55, 0.454], [4.718, 0.584, 0.454], [1.573, 7.647, 0.454], [1.573, 5.681, 0.454], [1.573, 2.55, 0.454], [1.573, 0.584, 0.454], [1.573, 0.012, 2.27], [1.573, 8.314, 2.27], [1.573, 5.109, 2.27], [1.573, 3.217, 2.27], [4.718, 0.012, 2.27], [4.718, 8.314, 2.27], [4.718, 5.109, 2.27], [4.718, 3.217, 2.27], [0.0, 7.647, 3.178], [0.0, 5.681, 3.178], [0.0, 2.55, 3.178], [0.0, 0.584, 3.178], [3.145, 7.647, 3.178], [3.145, 5.681, 3.178], [3.145, 2.55, 3.178], [3.145, 0.584, 3.178], [3.145, 0.012, 4.994], [3.145, 8.314, 4.994], [3.145, 5.109, 4.994], [3.145, 3.217, 4.994], [0.0, 0.012, 4.994], [0.0, 8.314, 4.994], [0.0, 5.109, 4.994], [0.0, 3.217, 4.994], [1.577, 7.652, 5.911], [1.565, 5.689, 5.89], [1.568, 2.554, 5.911], [1.58, 0.591, 5.89], [4.722, 7.652, 5.911], [4.711, 5.689, 5.89], [4.714, 2.554, 5.911], [4.726, 0.591, 5.89], [4.766, 10.212, 7.69], [1.525, 5.114, 7.691], [4.67, 5.114, 7.691], [1.621, 10.212, 7.69], [4.758, 8.316, 7.741], [1.532, 3.218, 7.741], [4.678, 3.218, 7.741], [1.612, 8.316, 7.741], [3.2, 0.597, 8.578], [3.091, 5.694, 8.58], [0.055, 0.597, 8.579], [6.236, 5.694, 8.58], [6.247, 2.555, 8.666], [3.102, 2.555, 8.666], [0.043, 7.652, 8.665], [3.188, 7.652, 8.665], [3.322, 10.211, 10.362], [2.97, 5.112, 10.364], [0.177, 10.21, 10.363], [6.116, 5.112, 10.364], [6.144, 3.238, 10.5], [2.999, 3.239, 10.5], [0.144, 8.336, 10.501], [3.29, 8.336, 10.501], [1.386, 5.73, 11.207], [4.907, 0.633, 11.205], [1.762, 0.633, 11.204], [4.532, 5.729, 11.207], [1.41, 2.625, 11.504], [4.878, 7.715, 11.5], [4.555, 2.626, 11.505], [1.732, 7.716, 11.5], [0.939, 5.619, 13.216], [4.084, 5.62, 13.215], [5.352, 0.522, 13.207], [2.207, 0.522, 13.207], [2.452, 4.33, 13.751], [5.599, 4.332, 13.752], [3.841, 9.424, 13.746], [0.695, 9.425, 13.741], [2.317, 8.072, 14.476], [5.461, 8.073, 14.477], [3.98, 2.969, 14.467], [0.835, 2.967, 14.464], [2.36, 1.521, 15.131], [5.508, 1.521, 15.132], [0.786, 6.617, 15.136], [3.932, 6.617, 15.137], [5.52, 5.206, 15.855], [2.379, 5.205, 15.854], [3.913, 0.124, 15.845], [0.768, 0.121, 15.841], [3.943, 3.832, 16.499], [0.798, 3.829, 16.499], [2.35, 8.926, 16.503], [5.495, 8.926, 16.504], [5.506, 2.433, 17.142], [2.358, 2.432, 17.142], [3.936, 7.53, 17.147], [0.79, 7.526, 17.14], [2.365, 6.163, 17.87], [5.511, 6.163, 17.87], [0.782, 1.056, 17.859], [3.928, 1.054, 17.862], [3.934, 4.754, 18.541], [0.788, 4.758, 18.542], [2.36, 9.847, 18.522], [5.502, 9.848, 18.524], [0.784, 8.458, 19.215], [3.93, 8.457, 19.215], [5.509, 3.34, 19.193], [2.361, 3.34, 19.193], [2.358, 7.067, 19.935], [5.505, 7.067, 19.935], [0.791, 1.963, 19.92], [3.936, 1.962, 19.918], [5.506, 0.567, 20.546], [2.361, 0.566, 20.546], [3.933, 5.666, 20.546], [0.787, 5.666, 20.543], [0.785, 9.408, 21.266], [3.93, 9.403, 21.274], [5.509, 4.289, 21.216], [2.363, 4.289, 21.216], [3.933, 2.868, 21.919], [0.788, 2.865, 21.915], [2.359, 7.985, 21.953], [5.505, 7.986, 21.953]]}}, {"contact_face": "(311)", "contact_strains_percent": [-0.3, -2.6], "area_angstrom2": 64.1, "formula": "C36Al32Ga34N68Ta41", "electron_barrier_eV": 1.9, "hole_barrier_eV": 2.29, "interface_energy_J_per_m2": 1.64, "rough_electron_barrier_at_the_opposite_face_eV": 0.99, "k_mesh": [4, 4, 1], "largest_force_eV_per_angstrom": 0.112, "relaxation_settled": true, "thickest_mixed_layer_angstrom": 0.3, "contact_atoms": 77, "contact_atoms_over_3.6_angstrom_from_the_semiconductors": 44, "structure_from_the_learned_potential": {"lattice_angstrom": [[6.291, 0.0, 0.0], [0.0, 10.195, 0.0], [0.785, 5.137, 36.864]], "species": ["Ta", "Ta", "Ta", "Ta", "C", "C", "C", "C", "Ta", "Ta", "Ta", "Ta", "C", "C", "C", "C", "Ta", "Ta", "Ta", "Ta", "N", "N", "Ga", "Ga", "Ta", "N", "N", "Al", "Al", "N", "N", "Al", "Al", "Ga", "N", "N", "N", "N", "Ga", "Ga", "Ga", "Al", "N", "Al", "N", "Al", "N", "Al", "N", "Ga", "N", "Ga", "N", "Ga", "N", "Ga", "N", "Al", "N", "Al", "N", "Al", "N", "Al", "N", "Ga", "N", "Ga", "N", "Ga", "N", "Ga", "N", "Al", "N", "Al", "N", "Al", "N", "Al", "N", "Ga", "N", "Ga", "N", "Ga", "N", "Ga", "N", "Al", "N", "Al", "N", "Al", "N", "Al", "N", "Ga", "N", "Ga", "N", "Ga", "N", "Ga", "N", "Al", "N", "Al", "N", "Al", "N", "Al", "N", "Ga", "N", "Ga", "N", "Ga", "N", "Ga", "N", "Al", "Al", "Al", "Al", "N", "N", "N", "N", "N", "N", "N", "N", "Ga", "Ga", "Ga", "Ga", "N", "Al", "Al", "Al", "Al", "N", "N", "N", "N", "N", "Ga", "Ga", "N", "N", "Ga", "Ga", "N", "N", "Ta", "Ta", "Ta", "Ta", "C", "C", "C", "C", "Ta", "Ta", "Ta", "Ta", "C", "C", "C", "C", "Ta", "Ta", "Ta", "Ta", "C", "C", "C", "C", "Ta", "Ta", "Ta", "Ta", "C", "C", "C", "C", "Ta", "Ta", "Ta", "Ta", "C", "C", "C", "C", "Ta", "Ta", "Ta", "Ta", "C", "C", "C", "C", "Ta", "Ta", "Ta", "Ta", "C", "C", "C", "C"], "cartesian_positions_angstrom": [[1.599, 4.112, -14.099], [4.698, 4.109, -14.093], [3.148, 9.226, -13.986], [0.006, 9.191, -13.902], [0.004, 5.532, -13.361], [3.148, 5.532, -13.333], [1.574, 0.419, -13.29], [4.725, 0.419, -13.291], [0.003, 1.865, -12.676], [3.148, 1.861, -12.658], [1.623, 6.975, -12.598], [4.672, 6.976, -12.599], [4.7, 3.223, -11.941], [1.597, 3.224, -11.944], [6.293, 8.326, -11.876], [3.147, 8.337, -11.848], [0.003, 4.592, -11.572], [3.148, 4.661, -11.488], [4.694, 9.699, -11.358], [1.599, 9.698, -11.357], [4.763, 5.781, -10.482], [1.534, 5.781, -10.481], [4.74, 1.974, -10.27], [1.557, 1.976, -10.27], [6.293, 7.187, -10.139], [1.47, 8.278, -8.788], [4.819, 8.279, -8.789], [4.69, 5.062, -8.668], [1.603, 5.063, -8.667], [1.578, 3.156, -8.69], [4.714, 3.156, -8.69], [4.733, 10.147, -8.534], [1.557, 10.147, -8.534], [3.145, 7.629, -7.916], [-0.0, 5.704, -7.803], [3.146, 5.653, -7.77], [3.145, 0.536, -7.678], [6.291, 0.574, -7.658], [6.292, 2.534, -7.711], [3.146, 2.509, -7.704], [-0.002, 7.708, -7.569], [3.146, -0.032, -5.867], [3.145, 8.266, -6.012], [3.146, 5.118, -5.904], [3.145, 3.219, -5.93], [0.0, 0.038, -5.839], [-0.0, 8.346, -5.842], [0.001, 5.104, -5.891], [-0.0, 3.222, -5.931], [1.573, 7.647, -4.994], [1.573, 5.681, -4.994], [1.573, 2.55, -4.994], [1.573, 0.584, -4.994], [4.718, 7.647, -4.994], [4.718, 5.681, -4.994], [4.718, 2.55, -4.994], [4.718, 0.584, -4.994], [4.718, 0.012, -3.178], [4.718, 8.314, -3.178], [4.718, 5.109, -3.178], [4.718, 3.217, -3.178], [1.573, 0.012, -3.178], [1.573, 8.314, -3.178], [1.573, 5.109, -3.178], [1.573, 3.217, -3.178], [3.145, 7.647, -2.27], [3.145, 5.681, -2.27], [3.145, 2.55, -2.27], [3.145, 0.584, -2.27], [0.0, 7.647, -2.27], [0.0, 5.681, -2.27], [0.0, 2.55, -2.27], [0.0, 0.584, -2.27], [0.0, 0.012, -0.454], [0.0, 8.314, -0.454], [0.0, 5.109, -0.454], [0.0, 3.217, -0.454], [3.145, 0.012, -0.454], [3.145, 8.314, -0.454], [3.145, 5.109, -0.454], [3.145, 3.217, -0.454], [4.718, 7.647, 0.454], [4.718, 5.681, 0.454], [4.718, 2.55, 0.454], [4.718, 0.584, 0.454], [1.573, 7.647, 0.454], [1.573, 5.681, 0.454], [1.573, 2.55, 0.454], [1.573, 0.584, 0.454], [1.573, 0.012, 2.27], [1.573, 8.314, 2.27], [1.573, 5.109, 2.27], [1.573, 3.217, 2.27], [4.718, 0.012, 2.27], [4.718, 8.314, 2.27], [4.718, 5.109, 2.27], [4.718, 3.217, 2.27], [0.0, 7.647, 3.178], [0.0, 5.681, 3.178], [0.0, 2.55, 3.178], [0.0, 0.584, 3.178], [3.145, 7.647, 3.178], [3.145, 5.681, 3.178], [3.145, 2.55, 3.178], [3.145, 0.584, 3.178], [3.145, 0.012, 4.994], [3.145, 8.314, 4.994], [3.145, 5.109, 4.994], [3.145, 3.217, 4.994], [0.0, 0.012, 4.994], [0.0, 8.314, 4.994], [0.0, 5.109, 4.994], [0.0, 3.217, 4.994], [1.566, 7.649, 5.891], [1.564, 5.687, 5.901], [1.58, 2.552, 5.891], [1.58, 0.589, 5.901], [4.717, 7.652, 5.904], [4.711, 5.686, 5.908], [4.72, 2.555, 5.903], [4.725, 0.589, 5.907], [1.534, 5.111, 7.702], [1.613, 10.208, 7.702], [4.683, 5.112, 7.712], [4.755, 10.209, 7.712], [1.608, 3.22, 7.709], [1.538, 8.317, 7.71], [4.695, 8.314, 7.736], [4.741, 3.216, 7.736], [0.058, 0.582, 8.619], [3.088, 5.68, 8.62], [3.195, 0.6, 8.626], [6.241, 5.698, 8.627], [0.053, 2.548, 8.607], [3.094, 7.646, 8.608], [6.268, 7.661, 8.649], [3.169, 2.564, 8.649], [0.149, 3.226, 10.401], [6.172, 5.116, 10.413], [3.267, 10.214, 10.413], [2.994, 5.137, 10.417], [0.154, 10.234, 10.417], [2.998, 8.324, 10.402], [3.22, 3.239, 10.503], [6.218, 8.336, 10.503], [4.518, 5.762, 11.332], [4.919, 0.663, 11.332], [4.88, 2.621, 11.32], [4.558, 7.72, 11.322], [1.388, 5.699, 11.383], [1.759, 0.602, 11.38], [1.696, 2.652, 11.564], [1.452, 7.752, 11.566], [5.466, 3.664, 12.89], [3.974, 8.758, 12.893], [0.904, 5.062, 13.337], [4.149, 5.149, 13.334], [2.244, 10.16, 13.335], [5.292, 10.24, 13.338], [5.601, 6.4, 14.012], [3.838, 1.302, 14.006], [2.451, 6.375, 14.02], [0.696, 1.277, 14.016], [5.495, 2.688, 14.697], [3.943, 7.785, 14.704], [0.849, 7.735, 14.715], [2.302, 2.642, 14.705], [5.519, 9.174, 15.337], [3.92, 4.077, 15.335], [2.365, 9.183, 15.342], [0.782, 4.085, 15.339], [0.764, 0.331, 16.077], [2.384, 5.425, 16.086], [3.924, 0.344, 16.106], [5.513, 5.438, 16.11], [3.936, 6.845, 16.761], [0.798, 6.871, 16.712], [5.501, 1.754, 16.75], [2.348, 1.782, 16.699], [2.368, 8.258, 17.379], [5.501, 8.261, 17.388], [3.936, 3.169, 17.394], [0.778, 3.169, 17.377], [5.506, 4.543, 18.141], [2.358, 4.54, 18.128], [0.786, 9.64, 18.113], [3.932, 9.643, 18.13], [3.93, 5.954, 18.782], [0.79, 5.972, 18.75], [5.51, 0.869, 18.774], [2.354, 0.884, 18.744], [0.786, 2.266, 19.456], [3.932, 2.254, 19.463], [2.359, 7.347, 19.472], [5.505, 7.342, 19.473], [5.506, 3.643, 20.158], [2.36, 3.644, 20.152], [0.787, 8.744, 20.135], [3.935, 8.743, 20.143], [2.355, 10.176, 20.776], [5.511, 10.17, 20.793], [3.932, 5.051, 20.832], [0.788, 5.042, 20.844], [0.789, 1.371, 21.546], [3.932, 1.346, 21.524], [2.359, 6.429, 21.553], [5.511, 6.428, 21.552], [3.933, 7.835, 22.176], [0.789, 7.854, 22.174], [5.5, 2.768, 22.217], [2.368, 2.768, 22.215]]}, "structure_relaxed_in_r2scan": {"lattice_angstrom": [[6.291, 0.0, 0.0], [0.0, 10.195, 0.0], [0.788, 4.878, 36.931]], "species": ["Ta", "Ta", "Ta", "Ta", "C", "C", "C", "C", "Ta", "Ta", "Ta", "Ta", "C", "C", "C", "C", "Ta", "Ta", "Ta", "Ta", "N", "N", "Ga", "Ga", "Ta", "N", "N", "Al", "Al", "N", "N", "Al", "Al", "Ga", "N", "N", "N", "N", "Ga", "Ga", "Ga", "Al", "N", "Al", "N", "Al", "N", "Al", "N", "Ga", "N", "Ga", "N", "Ga", "N", "Ga", "N", "Al", "N", "Al", "N", "Al", "N", "Al", "N", "Ga", "N", "Ga", "N", "Ga", "N", "Ga", "N", "Al", "N", "Al", "N", "Al", "N", "Al", "N", "Ga", "N", "Ga", "N", "Ga", "N", "Ga", "N", "Al", "N", "Al", "N", "Al", "N", "Al", "N", "Ga", "N", "Ga", "N", "Ga", "N", "Ga", "N", "Al", "N", "Al", "N", "Al", "N", "Al", "N", "Ga", "N", "Ga", "N", "Ga", "N", "Ga", "N", "Al", "Al", "Al", "Al", "N", "N", "N", "N", "N", "N", "N", "N", "Ga", "Ga", "Ga", "Ga", "N", "Al", "Al", "Al", "Al", "N", "N", "N", "N", "N", "Ga", "Ga", "N", "N", "Ga", "Ga", "N", "N", "Ta", "Ta", "Ta", "Ta", "C", "C", "C", "C", "Ta", "Ta", "Ta", "Ta", "C", "C", "C", "C", "Ta", "Ta", "Ta", "Ta", "C", "C", "C", "C", "Ta", "Ta", "Ta", "Ta", "C", "C", "C", "C", "Ta", "Ta", "Ta", "Ta", "C", "C", "C", "C", "Ta", "Ta", "Ta", "Ta", "C", "C", "C", "C", "Ta", "Ta", "Ta", "Ta", "C", "C", "C", "C"], "cartesian_positions_angstrom": [[1.585, 4.308, -14.148], [4.708, 4.301, -14.144], [3.143, 9.436, -14.134], [0.002, 9.434, -14.06], [-0.0, 5.731, -13.413], [3.149, 5.745, -13.385], [1.572, 0.636, -13.39], [4.716, 0.637, -13.392], [-0.003, 2.109, -12.789], [3.145, 2.126, -12.786], [1.602, 7.207, -12.767], [4.691, 7.214, -12.782], [4.686, 3.459, -12.003], [1.607, 3.455, -12.001], [6.291, 8.524, -11.959], [3.148, 8.561, -11.994], [0.002, 4.81, -11.619], [3.147, 4.875, -11.538], [4.687, 9.906, -11.525], [1.604, 9.907, -11.527], [4.828, 5.925, -10.427], [1.467, 5.931, -10.432], [4.77, 2.093, -10.349], [1.526, 2.092, -10.348], [6.291, 7.412, -10.18], [1.451, 8.274, -8.662], [4.838, 8.276, -8.663], [4.714, 5.126, -8.667], [1.579, 5.128, -8.669], [1.572, 3.21, -8.712], [4.719, 3.208, -8.711], [4.737, 10.16, -8.616], [1.554, 10.158, -8.616], [3.145, 7.646, -7.9], [0.001, 5.674, -7.713], [3.146, 5.676, -7.762], [3.145, 0.562, -7.706], [6.292, 0.603, -7.686], [6.292, 2.557, -7.74], [3.146, 2.535, -7.751], [-0.002, 7.658, -7.528], [3.145, -0.016, -5.904], [3.145, 8.277, -5.978], [3.145, 5.12, -5.923], [3.145, 3.216, -5.931], [0.0, 0.047, -5.881], [-0.0, 8.352, -5.808], [0.0, 5.089, -5.89], [0.0, 3.208, -5.917], [1.573, 7.647, -4.994], [1.573, 5.681, -4.994], [1.573, 2.55, -4.994], [1.573, 0.584, -4.994], [4.718, 7.647, -4.994], [4.718, 5.681, -4.994], [4.718, 2.55, -4.994], [4.718, 0.584, -4.994], [4.718, 0.012, -3.178], [4.718, 8.314, -3.178], [4.718, 5.109, -3.178], [4.718, 3.217, -3.178], [1.573, 0.012, -3.178], [1.573, 8.314, -3.178], [1.573, 5.109, -3.178], [1.573, 3.217, -3.178], [3.145, 7.647, -2.27], [3.145, 5.681, -2.27], [3.145, 2.55, -2.27], [3.145, 0.584, -2.27], [0.0, 7.647, -2.27], [0.0, 5.681, -2.27], [0.0, 2.55, -2.27], [0.0, 0.584, -2.27], [0.0, 0.012, -0.454], [0.0, 8.314, -0.454], [0.0, 5.109, -0.454], [0.0, 3.217, -0.454], [3.145, 0.012, -0.454], [3.145, 8.314, -0.454], [3.145, 5.109, -0.454], [3.145, 3.217, -0.454], [4.718, 7.647, 0.454], [4.718, 5.681, 0.454], [4.718, 2.55, 0.454], [4.718, 0.584, 0.454], [1.573, 7.647, 0.454], [1.573, 5.681, 0.454], [1.573, 2.55, 0.454], [1.573, 0.584, 0.454], [1.573, 0.012, 2.27], [1.573, 8.314, 2.27], [1.573, 5.109, 2.27], [1.573, 3.217, 2.27], [4.718, 0.012, 2.27], [4.718, 8.314, 2.27], [4.718, 5.109, 2.27], [4.718, 3.217, 2.27], [0.0, 7.647, 3.178], [0.0, 5.681, 3.178], [0.0, 2.55, 3.178], [0.0, 0.584, 3.178], [3.145, 7.647, 3.178], [3.145, 5.681, 3.178], [3.145, 2.55, 3.178], [3.145, 0.584, 3.178], [3.145, 0.012, 4.994], [3.145, 8.314, 4.994], [3.145, 5.109, 4.994], [3.145, 3.217, 4.994], [0.0, 0.012, 4.994], [0.0, 8.314, 4.994], [0.0, 5.109, 4.994], [0.0, 3.217, 4.994], [1.566, 7.649, 5.901], [1.565, 5.688, 5.893], [1.579, 2.551, 5.901], [1.58, 0.591, 5.892], [4.718, 7.651, 5.912], [4.711, 5.687, 5.899], [4.718, 2.554, 5.912], [4.725, 0.59, 5.898], [1.532, 5.111, 7.709], [1.614, 10.209, 7.708], [4.682, 5.113, 7.718], [4.755, 10.211, 7.717], [1.605, 3.22, 7.705], [1.54, 8.317, 7.705], [4.698, 8.315, 7.728], [4.738, 3.218, 7.728], [0.057, 0.588, 8.61], [3.088, 5.685, 8.611], [3.194, 0.606, 8.616], [6.242, 5.703, 8.617], [0.048, 2.551, 8.617], [3.098, 7.648, 8.617], [6.271, 7.663, 8.66], [3.165, 2.566, 8.66], [0.128, 3.238, 10.393], [6.159, 5.125, 10.426], [3.278, 10.222, 10.424], [2.993, 5.138, 10.429], [0.151, 10.236, 10.428], [3.019, 8.336, 10.393], [3.215, 3.24, 10.489], [6.221, 8.338, 10.49], [4.524, 5.76, 11.322], [4.912, 0.662, 11.32], [4.867, 2.612, 11.326], [4.57, 7.71, 11.326], [1.391, 5.703, 11.372], [1.754, 0.604, 11.37], [1.671, 2.655, 11.566], [1.475, 7.753, 11.565], [5.442, 3.63, 12.899], [3.997, 8.726, 12.9], [0.895, 5.076, 13.358], [4.141, 5.124, 13.356], [2.255, 10.174, 13.353], [5.301, 10.222, 13.358], [5.582, 6.381, 14.021], [3.86, 1.282, 14.022], [2.434, 6.343, 14.033], [0.716, 1.249, 14.03], [5.517, 2.652, 14.699], [3.926, 7.745, 14.697], [0.816, 7.713, 14.741], [2.332, 2.608, 14.742], [5.519, 9.175, 15.346], [3.924, 4.078, 15.349], [2.35, 9.168, 15.32], [0.802, 4.069, 15.317], [0.773, 0.332, 16.107], [2.379, 5.417, 16.107], [3.926, 0.311, 16.105], [5.52, 5.404, 16.106], [3.94, 6.842, 16.74], [0.79, 6.863, 16.72], [5.502, 1.748, 16.736], [2.36, 1.764, 16.72], [2.358, 8.279, 17.391], [5.496, 8.263, 17.392], [3.945, 3.165, 17.398], [0.789, 3.188, 17.391], [5.511, 4.518, 18.132], [2.372, 4.519, 18.122], [0.78, 9.62, 18.111], [3.931, 9.619, 18.116], [3.938, 5.907, 18.744], [0.801, 5.923, 18.727], [5.508, 0.829, 18.741], [2.353, 0.836, 18.74], [0.789, 2.229, 19.458], [3.934, 2.228, 19.469], [2.363, 7.319, 19.457], [5.509, 7.323, 19.454], [5.508, 3.624, 20.128], [2.366, 3.631, 20.112], [0.786, 8.746, 20.094], [3.933, 8.737, 20.102], [2.359, 10.125, 20.772], [5.507, 10.119, 20.786], [3.935, 5.017, 20.788], [0.79, 5.009, 20.798], [0.792, 1.278, 21.528], [3.932, 1.274, 21.52], [2.36, 6.397, 21.52], [5.509, 6.396, 21.515], [3.934, 7.809, 22.137], [0.792, 7.815, 22.128], [5.512, 2.717, 22.164], [2.356, 2.718, 22.164]]}}], "notes_on_the_results": {"notes": ["the search could add or remove atoms at the chemical potentials given, as if from a reservoir, and the interface energy includes what that gained; had the two crystals been their only source, with pure elements left over or the alloy's proportions shifted, the same cells would give 2.11 J/m², or less if those elements reacted in turn"]}, "run_times": ["structure search with the learned potential PET-MAD, 4 runs (110 to 230 atoms): 368 to 726 s each on 16 vCPUs (AMD EPYC, Intel Xeon).", "r²SCAN relaxation in our DFT code, 2 runs (211 to 230 atoms): 1,050 to 1,849 s each on 16 vCPUs (Intel Xeon).", "r²SCAN single point in our DFT code (230 atoms): 2,612 s on 16 vCPUs (Intel Xeon).", "r²SCAN single point in our DFT code (211 atoms): 259 s on 16 vCPUs (Intel Xeon)."]}